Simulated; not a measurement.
{"series": "H at the O vacancy of amorphous HfO₂ in a stack of amorphous HfO₂ on amorphous Al₂O₃, by its depth at interface 1, amorphous HfO₂ under amorphous Al₂O₃", "what_changes": "its depth, and with it the local bonds and strain, which differ from site to site", "about": "These values are gathered from the members' own records, and the series may have further members that aren't given here. A pair of members is compared in the methods that have both. The methods disagree on it if two put it in opposite orders, each by more than any stated margin, and it's otherwise too close to tell if one is within that margin. Signs are counted likewise. A percentage is null where the mean size is within the margin. Agreement between methods doesn't show that they're right.", "quantities": [{"quantity": "the binding energy against the free atoms or radicals, in eV, with the Fermi level at mid-gap in amorphous HfO₂", "methods_and_checks": ["Plane-wave PAW DFT, with waves that fade out about a cutoff of 510 eV and end at 561, the one k-point (¼, ¼, ¼) and 0.01 eV of Gaussian smearing. The meta-GGA r²SCAN and the screened hybrid HSE06 each relaxed all the atoms, at a fixed lattice. The learned potential PET-MAD proposed the forms. Each defect is in its lowest held charge, and a group such as OH is whole unless a note says otherwise. A layer's band edges are calculated apart, in the same functional on a k-mesh, and lined up by the potential at its inner atoms. They are the bulk material's, and lack a thin layer's confinement, though a monolayer's are those of the lone sheet. A crystal's have r²SCAN's shift from spin–orbit coupling, which nothing else has, and a glass's lie in the tails of its bands. Against 10 measured activation energies of H₂'s reaction with dangling bonds and of the H's loss, with zero-point terms, HSE06 was 0.35 eV off on average (16% of their size). That missed our marks, but beat predicting no change between like cases. The others' mean misses were: HISS 0.36 eV (17%), r²SCAN 0.39 eV (18%). At the Si and Ge of a channel, its barriers counted from H₂ in the gas were on average 0.33 eV too low (21%), and its energies to free an H atom 0.48 eV too high (18%). Some of the measured barriers count from H₂ dissolved in the oxide, which could move that first error by 0.1 eV (6%) either way. Those are all in Si, SiGe, SiC or SiO₂, and no other material's, passivant's or step's energy was checked. r²SCAN's anharmonic X–H stretches were on average 2.6% from 12 measured ones, some of them on free surfaces. That failed our check, as it did no better between like cases than predicting no change. Against 10 measured levels of dangling bonds at Si and SiC under SiO₂, HSE06 was 0.58 eV off on average (28% of the gap). That failed our check, as it did no better between like cases than predicting no change. On Si its +1/0 levels were on average 0.31 eV too low (28%), and its 0/−1 levels 0.13 eV too high (12%). On SiC those of a C adatom over a second-layer C, which may not be the measured centre, were 2.01 eV too high (62%). Against 46 measured levels of main-group defects in bulk crystals, placed in the middle of such stacks' channels, HSE06 gave a value for 43, and was 0.13 eV off on average (7% of the gap). That missed our marks, but beat predicting no change between like cases. Against 24 measured levels of transition metals placed likewise, HSE06 was 0.18 eV off on average (13% of the gap). That passed our check. Against 9 measured levels in insulators, which are less surely assigned, HSE06 gave a value for 7, and was 0.54 eV off on average (8% of the insulator's calculated gap), mostly too low. That missed our marks, but beat predicting no change between like cases. Against 36 measured valence offsets at insulators, HSE06 was 0.73 eV off on average (36% of their size), mostly too low. That missed our marks, but beat predicting no change between like cases. HSE06's isotropic hyperfine couplings were a median of 22% from 9 measured ones. That missed our marks, but beat predicting no change between like cases. For amorphous HfO₂ on amorphous Al₂O₃, the HSE06 barrier for electrons from amorphous HfO₂ into amorphous Al₂O₃, as a mean over its interfaces, is 0.35 eV (126%) under the difference of their measured barriers on Si, and has the opposite sign, so which side's band edge is the higher is probably wrong here."], "members": [{"member": "at a depth of -0.1 Å (O221, which was bonded to two Hf and one Al)", "note": "At mid-gap HSE06 has the charge +2 when bare, and +3 with the passivant. In HSE06's charge +4 the passivant has left the vacancy's neighbours, and bonds only to O82. The vacancy has itself moved or spread, so that charge's energies and levels include a rearrangement, which the bare defect's may lack. In HSE06's charge +3 the passivant has left the vacancy's neighbours, and bonds only to O243. The vacancy has itself moved or spread, so that charge's energies and levels include a rearrangement, which the bare defect's may lack. In HSE06's charge +2 the passivant has left the vacancy's neighbours, and bonds only to O82. The vacancy has itself moved or spread, so that charge's energies and levels include a rearrangement, which the bare defect's may lack. Bare: In HSE06's charge +2 every held start rebonded, so that the defect left the site at which it was made, or spread into the glass. A level to a charge that stayed includes that rearrangement, which needn't be undone when the carrier returns. Bare: In r²SCAN charge +1 lies 1.34 eV lower, by its relaxation alone, once the defect has moved to a site nearby, which isn't counted here. With the passivant: In HSE06's charge +4 and +3 every held start rebonded, so that the defect left the site at which it was made, or spread into the glass. A level to a charge that stayed includes that rearrangement, which needn't be undone when the carrier returns. With the passivant: In r²SCAN charge +2 lies 0.17 eV lower, by its relaxation alone, once the defect has moved to a site nearby, which isn't counted here. With the passivant: In HSE06 these atoms have left their sites in the clean stack, by up to 1.7 Å: in charge +2, O50. The energies and levels of such a charge include that rearrangement. With the passivant: In charge +3 the atoms ended in different forms in HSE06 and r²SCAN, so part of their difference is one of structure. With the passivant: In HSE06's charge +2 the stack has rebonded well beyond the defect, and an atom over 5 Å away has moved by over 1 Å. Its energy and levels include that rearrangement. ", "HSE06": 2.34, "HISS": 2.55, "r²SCAN": 2.14}, {"member": "at a depth of 0.9 Å (O66, which was bonded to two Hf and one Al)", "note": "At mid-gap HSE06 has the charge +2 when bare, and +3 with the passivant. In HSE06's charge +3 the passivant has left the vacancy's neighbours, and bonds only to O82. The vacancy has itself moved or spread, so that charge's energies and levels include a rearrangement, which the bare defect's may lack. In HSE06's charge +2 the passivant has left the vacancy's neighbours, and bonds only to O201. The vacancy has itself moved or spread, so that charge's energies and levels include a rearrangement, which the bare defect's may lack. Bare: In HSE06's charge +2 every held start rebonded, so that the defect left the site at which it was made, or spread into the glass. A level to a charge that stayed includes that rearrangement, which needn't be undone when the carrier returns. Bare: In r²SCAN charge +1 lies 0.29 eV lower, by its relaxation alone, once the defect has moved to a site nearby, which isn't counted here. With the passivant: In HSE06 these atoms have left their sites in the clean stack, by up to 1.6 Å: in charge +3 and +2, O44, Al158 and O245; in charge +1, Al158 and O245. The energies and levels of such a charge include that rearrangement. With the passivant: In HSE06's charge +3, +2 and +1 the stack has rebonded well beyond the defect, and an atom over 5 Å away has moved by over 1 Å. Its energy and levels include that rearrangement."}, {"member": "at a depth of 1.9 Å (O48, which was bonded to three Hf)", "note": "At mid-gap HSE06 has the charge +2 when bare, and +3 with the passivant. In HSE06's charge +3 the passivant has left the vacancy's neighbours, and bonds only to O50. The vacancy has itself moved or spread, so that charge's energies and levels include a rearrangement, which the bare defect's may lack. In HSE06's charge +2 the passivant has left the vacancy's neighbours, and bonds only to O210. The vacancy has itself moved or spread, so that charge's energies and levels include a rearrangement, which the bare defect's may lack. Bare: In HSE06's charge +2 every held start rebonded, so that the defect left the site at which it was made, or spread into the glass. A level to a charge that stayed includes that rearrangement, which needn't be undone when the carrier returns. With the passivant: In r²SCAN charge +3 lies 1.12 eV lower, by its relaxation alone, once the defect has moved to a site nearby, which isn't counted here. With the passivant: In r²SCAN charge +2 lies 0.97 eV lower, by its relaxation alone, once the defect has moved to a site nearby, which isn't counted here. With the passivant: In HSE06 these atoms have left their sites in the clean stack, by up to 1.9 Å: in charge +3 and +2, O210. The energies and levels of such a charge include that rearrangement.", "r²SCAN": 1.38}, {"member": "at a depth of 5.5 Å (O90, which was bonded to three Hf)", "note": "At mid-gap HSE06 has the charge +2 when bare, and +3 with the passivant. Bare: In HSE06's charge +2 and +1 the atoms that have moved or rebonded reach nearly or right across the cell, so that form may need its own periodic images. In HSE06's charge +3 the passivant has left the vacancy's neighbours, and bonds only to O213. The vacancy has itself moved or spread, so that charge's energies and levels include a rearrangement, which the bare defect's may lack. In HSE06's charge +2 the passivant has left the vacancy's neighbours, and bonds only to O213. That charge's energies and levels are those of the open vacancy with the passivant beside it. Bare: In charge +1 the atoms ended in different forms in HSE06 and r²SCAN, so part of their difference is one of structure. With the passivant: In HSE06 these atoms have left their sites in the clean stack, by up to 2.1 Å: in charge +3, O213. The energies and levels of such a charge include that rearrangement. With the passivant: In charge +1 the atoms ended in different forms in HSE06 and r²SCAN, so part of their difference is one of structure. With the passivant: In HSE06's charge +1 the stack has rebonded well beyond the defect, and an atom over 5 Å away has moved by over 1 Å. Its energy and levels include that rearrangement. With the passivant: In HSE06 the far atoms' potential fits the model of charge +3 poorly, so its correction is less sure.", "HSE06": 2.77, "HISS": 2.9, "r²SCAN": 2.58}]}, {"quantity": "the energy that passivation takes up, in eV, with atoms exchanged with their elements and the Fermi level at mid-gap in amorphous HfO₂"}, {"quantity": "the level +3/+2 with the passivant, in eV over the valence edge of amorphous HfO₂", "methods_and_checks": ["Plane-wave PAW DFT, with waves that fade out about a cutoff of 510 eV and end at 561, the one k-point (¼, ¼, ¼) and 0.01 eV of Gaussian smearing. The meta-GGA r²SCAN and the screened hybrid HSE06 each relaxed all the atoms, at a fixed lattice. The learned potential PET-MAD proposed the forms. Each defect is in its lowest held charge, and a group such as OH is whole unless a note says otherwise. A layer's band edges are calculated apart, in the same functional on a k-mesh, and lined up by the potential at its inner atoms. They are the bulk material's, and lack a thin layer's confinement, though a monolayer's are those of the lone sheet. A crystal's have r²SCAN's shift from spin–orbit coupling, which nothing else has, and a glass's lie in the tails of its bands. Against 10 measured activation energies of H₂'s reaction with dangling bonds and of the H's loss, with zero-point terms, HSE06 was 0.35 eV off on average (16% of their size). That missed our marks, but beat predicting no change between like cases. The others' mean misses were: HISS 0.36 eV (17%), r²SCAN 0.39 eV (18%). At the Si and Ge of a channel, its barriers counted from H₂ in the gas were on average 0.33 eV too low (21%), and its energies to free an H atom 0.48 eV too high (18%). Some of the measured barriers count from H₂ dissolved in the oxide, which could move that first error by 0.1 eV (6%) either way. Those are all in Si, SiGe, SiC or SiO₂, and no other material's, passivant's or step's energy was checked. r²SCAN's anharmonic X–H stretches were on average 2.6% from 12 measured ones, some of them on free surfaces. That failed our check, as it did no better between like cases than predicting no change. Against 10 measured levels of dangling bonds at Si and SiC under SiO₂, HSE06 was 0.58 eV off on average (28% of the gap). That failed our check, as it did no better between like cases than predicting no change. On Si its +1/0 levels were on average 0.31 eV too low (28%), and its 0/−1 levels 0.13 eV too high (12%). On SiC those of a C adatom over a second-layer C, which may not be the measured centre, were 2.01 eV too high (62%). Against 46 measured levels of main-group defects in bulk crystals, placed in the middle of such stacks' channels, HSE06 gave a value for 43, and was 0.13 eV off on average (7% of the gap). That missed our marks, but beat predicting no change between like cases. Against 24 measured levels of transition metals placed likewise, HSE06 was 0.18 eV off on average (13% of the gap). That passed our check. Against 9 measured levels in insulators, which are less surely assigned, HSE06 gave a value for 7, and was 0.54 eV off on average (8% of the insulator's calculated gap), mostly too low. That missed our marks, but beat predicting no change between like cases. Against 36 measured valence offsets at insulators, HSE06 was 0.73 eV off on average (36% of their size), mostly too low. That missed our marks, but beat predicting no change between like cases. HSE06's isotropic hyperfine couplings were a median of 22% from 9 measured ones. That missed our marks, but beat predicting no change between like cases. For amorphous HfO₂ on amorphous Al₂O₃, the HSE06 barrier for electrons from amorphous HfO₂ into amorphous Al₂O₃, as a mean over its interfaces, is 0.35 eV (126%) under the difference of their measured barriers on Si, and has the opposite sign, so which side's band edge is the higher is probably wrong here."], "members": [{"member": "at a depth of -0.1 Å (O221, which was bonded to two Hf and one Al)", "note": "In HSE06 these two charges are never the lowest together. In HSE06's charge +4 the passivant has left the vacancy's neighbours, and bonds only to O82. The vacancy has itself moved or spread, so that charge's energies and levels include a rearrangement, which the bare defect's may lack. In HSE06's charge +3 the passivant has left the vacancy's neighbours, and bonds only to O243. The vacancy has itself moved or spread, so that charge's energies and levels include a rearrangement, which the bare defect's may lack. In HSE06's charge +2 the passivant has left the vacancy's neighbours, and bonds only to O82. The vacancy has itself moved or spread, so that charge's energies and levels include a rearrangement, which the bare defect's may lack. Bare: In HSE06's charge +2 every held start rebonded, so that the defect left the site at which it was made, or spread into the glass. A level to a charge that stayed includes that rearrangement, which needn't be undone when the carrier returns. Bare: In r²SCAN charge +1 lies 1.34 eV lower, by its relaxation alone, once the defect has moved to a site nearby, which isn't counted here. With the passivant: In HSE06's charge +4 and +3 every held start rebonded, so that the defect left the site at which it was made, or spread into the glass. A level to a charge that stayed includes that rearrangement, which needn't be undone when the carrier returns. With the passivant: In r²SCAN charge +2 lies 0.17 eV lower, by its relaxation alone, once the defect has moved to a site nearby, which isn't counted here. With the passivant: In HSE06 these atoms have left their sites in the clean stack, by up to 1.7 Å: in charge +2, O50. The energies and levels of such a charge include that rearrangement. With the passivant: In charge +3 the atoms ended in different forms in HSE06 and r²SCAN, so part of their difference is one of structure. With the passivant: In HSE06's charge +2 the stack has rebonded well beyond the defect, and an atom over 5 Å away has moved by over 1 Å. Its energy and levels include that rearrangement. ", "HSE06": 5.22, "HISS": 5.95, "TASK": 4.94, "r²SCAN": 4.41}, {"member": "at a depth of 0.9 Å (O66, which was bonded to two Hf and one Al)", "note": "In HSE06 these two charges are never the lowest together. In HSE06's charge +3 the passivant has left the vacancy's neighbours, and bonds only to O82. The vacancy has itself moved or spread, so that charge's energies and levels include a rearrangement, which the bare defect's may lack. In HSE06's charge +2 the passivant has left the vacancy's neighbours, and bonds only to O201. The vacancy has itself moved or spread, so that charge's energies and levels include a rearrangement, which the bare defect's may lack. Bare: In HSE06's charge +2 every held start rebonded, so that the defect left the site at which it was made, or spread into the glass. A level to a charge that stayed includes that rearrangement, which needn't be undone when the carrier returns. Bare: In r²SCAN charge +1 lies 0.29 eV lower, by its relaxation alone, once the defect has moved to a site nearby, which isn't counted here. With the passivant: In HSE06 these atoms have left their sites in the clean stack, by up to 1.6 Å: in charge +3 and +2, O44, Al158 and O245; in charge +1, Al158 and O245. The energies and levels of such a charge include that rearrangement. With the passivant: In HSE06's charge +3, +2 and +1 the stack has rebonded well beyond the defect, and an atom over 5 Å away has moved by over 1 Å. Its energy and levels include that rearrangement.", "HSE06": 4.97, "HISS": 5.6, "TASK": 4.88, "r²SCAN": 4.18}, {"member": "at a depth of 1.9 Å (O48, which was bonded to three Hf)", "note": "In HSE06 these two charges are never the lowest together. In HSE06's charge +3 the passivant has left the vacancy's neighbours, and bonds only to O50. The vacancy has itself moved or spread, so that charge's energies and levels include a rearrangement, which the bare defect's may lack. In HSE06's charge +2 the passivant has left the vacancy's neighbours, and bonds only to O210. The vacancy has itself moved or spread, so that charge's energies and levels include a rearrangement, which the bare defect's may lack. Bare: In HSE06's charge +2 every held start rebonded, so that the defect left the site at which it was made, or spread into the glass. A level to a charge that stayed includes that rearrangement, which needn't be undone when the carrier returns. With the passivant: In r²SCAN charge +3 lies 1.12 eV lower, by its relaxation alone, once the defect has moved to a site nearby, which isn't counted here. With the passivant: In r²SCAN charge +2 lies 0.97 eV lower, by its relaxation alone, once the defect has moved to a site nearby, which isn't counted here. With the passivant: In HSE06 these atoms have left their sites in the clean stack, by up to 1.9 Å: in charge +3 and +2, O210. The energies and levels of such a charge include that rearrangement.", "HSE06": 4.87, "HISS": 5.56, "TASK": 4.42, "r²SCAN": 3.96}, {"member": "at a depth of 5.5 Å (O90, which was bonded to three Hf)", "note": "In HSE06 these two charges are never the lowest together. In HSE06's charge +3 the passivant has left the vacancy's neighbours, and bonds only to O213. The vacancy has itself moved or spread, so that charge's energies and levels include a rearrangement, which the bare defect's may lack. In HSE06's charge +2 the passivant has left the vacancy's neighbours, and bonds only to O213. That charge's energies and levels are those of the open vacancy with the passivant beside it. Bare: In charge +1 the atoms ended in different forms in HSE06 and r²SCAN, so part of their difference is one of structure. With the passivant: In HSE06 these atoms have left their sites in the clean stack, by up to 2.1 Å: in charge +3, O213. The energies and levels of such a charge include that rearrangement. With the passivant: In charge +1 the atoms ended in different forms in HSE06 and r²SCAN, so part of their difference is one of structure. With the passivant: In HSE06's charge +1 the stack has rebonded well beyond the defect, and an atom over 5 Å away has moved by over 1 Å. Its energy and levels include that rearrangement. With the passivant: In HSE06 the far atoms' potential fits the model of charge +3 poorly, so its correction is less sure.", "HSE06": 4.42, "HISS": 4.97, "TASK": 4.16}], "agreement": {"margin": 0.05, "HISS against HSE06": {"on_each_member's_sign": {"agree": 4, "disagree": 0}, "on_each_pair's_order": {"agree": 5, "disagree": 0, "too_close_to_tell": 1}, "mean_difference": 0.65, "mean_absolute_difference_as_percent_of_the_mean_size": 13.3, "mean_absolute_difference_in_changes_between_members_as_percent_of_their_mean_size": 24.0}, "TASK against HSE06": {"on_each_member's_sign": {"agree": 4, "disagree": 0}, "on_each_pair's_order": {"agree": 6, "disagree": 0}, "mean_difference": -0.27, "mean_absolute_difference_as_percent_of_the_mean_size": 5.5, "mean_absolute_difference_in_changes_between_members_as_percent_of_their_mean_size": 44.0}, "r²SCAN against HSE06": {"on_each_member's_sign": {"agree": 3, "disagree": 0}, "on_each_pair's_order": {"agree": 3, "disagree": 0}, "mean_difference": -0.837, "mean_absolute_difference_as_percent_of_the_mean_size": 16.7, "mean_absolute_difference_in_changes_between_members_as_percent_of_their_mean_size": 34.3}}}, {"quantity": "the level +3/+1 with the passivant, in eV over the valence edge of amorphous HfO₂", "methods_and_checks": ["Plane-wave PAW DFT, with waves that fade out about a cutoff of 510 eV and end at 561, the one k-point (¼, ¼, ¼) and 0.01 eV of Gaussian smearing. The meta-GGA r²SCAN and the screened hybrid HSE06 each relaxed all the atoms, at a fixed lattice. The learned potential PET-MAD proposed the forms. Each defect is in its lowest held charge, and a group such as OH is whole unless a note says otherwise. A layer's band edges are calculated apart, in the same functional on a k-mesh, and lined up by the potential at its inner atoms. They are the bulk material's, and lack a thin layer's confinement, though a monolayer's are those of the lone sheet. A crystal's have r²SCAN's shift from spin–orbit coupling, which nothing else has, and a glass's lie in the tails of its bands. Against 10 measured activation energies of H₂'s reaction with dangling bonds and of the H's loss, with zero-point terms, HSE06 was 0.35 eV off on average (16% of their size). That missed our marks, but beat predicting no change between like cases. The others' mean misses were: HISS 0.36 eV (17%), r²SCAN 0.39 eV (18%). At the Si and Ge of a channel, its barriers counted from H₂ in the gas were on average 0.33 eV too low (21%), and its energies to free an H atom 0.48 eV too high (18%). Some of the measured barriers count from H₂ dissolved in the oxide, which could move that first error by 0.1 eV (6%) either way. Those are all in Si, SiGe, SiC or SiO₂, and no other material's, passivant's or step's energy was checked. r²SCAN's anharmonic X–H stretches were on average 2.6% from 12 measured ones, some of them on free surfaces. That failed our check, as it did no better between like cases than predicting no change. Against 10 measured levels of dangling bonds at Si and SiC under SiO₂, HSE06 was 0.58 eV off on average (28% of the gap). That failed our check, as it did no better between like cases than predicting no change. On Si its +1/0 levels were on average 0.31 eV too low (28%), and its 0/−1 levels 0.13 eV too high (12%). On SiC those of a C adatom over a second-layer C, which may not be the measured centre, were 2.01 eV too high (62%). Against 46 measured levels of main-group defects in bulk crystals, placed in the middle of such stacks' channels, HSE06 gave a value for 43, and was 0.13 eV off on average (7% of the gap). That missed our marks, but beat predicting no change between like cases. Against 24 measured levels of transition metals placed likewise, HSE06 was 0.18 eV off on average (13% of the gap). That passed our check. Against 9 measured levels in insulators, which are less surely assigned, HSE06 gave a value for 7, and was 0.54 eV off on average (8% of the insulator's calculated gap), mostly too low. That missed our marks, but beat predicting no change between like cases. Against 36 measured valence offsets at insulators, HSE06 was 0.73 eV off on average (36% of their size), mostly too low. That missed our marks, but beat predicting no change between like cases. HSE06's isotropic hyperfine couplings were a median of 22% from 9 measured ones. That missed our marks, but beat predicting no change between like cases. For amorphous HfO₂ on amorphous Al₂O₃, the HSE06 barrier for electrons from amorphous HfO₂ into amorphous Al₂O₃, as a mean over its interfaces, is 0.35 eV (126%) under the difference of their measured barriers on Si, and has the opposite sign, so which side's band edge is the higher is probably wrong here."], "members": [{"member": "at a depth of -0.1 Å (O221, which was bonded to two Hf and one Al)", "note": "In HSE06's charge +4 the passivant has left the vacancy's neighbours, and bonds only to O82. The vacancy has itself moved or spread, so that charge's energies and levels include a rearrangement, which the bare defect's may lack. In HSE06's charge +3 the passivant has left the vacancy's neighbours, and bonds only to O243. The vacancy has itself moved or spread, so that charge's energies and levels include a rearrangement, which the bare defect's may lack. In HSE06's charge +2 the passivant has left the vacancy's neighbours, and bonds only to O82. The vacancy has itself moved or spread, so that charge's energies and levels include a rearrangement, which the bare defect's may lack. Bare: In HSE06's charge +2 every held start rebonded, so that the defect left the site at which it was made, or spread into the glass. A level to a charge that stayed includes that rearrangement, which needn't be undone when the carrier returns. Bare: In r²SCAN charge +1 lies 1.34 eV lower, by its relaxation alone, once the defect has moved to a site nearby, which isn't counted here. With the passivant: In HSE06's charge +4 and +3 every held start rebonded, so that the defect left the site at which it was made, or spread into the glass. A level to a charge that stayed includes that rearrangement, which needn't be undone when the carrier returns. With the passivant: In r²SCAN charge +2 lies 0.17 eV lower, by its relaxation alone, once the defect has moved to a site nearby, which isn't counted here. With the passivant: In HSE06 these atoms have left their sites in the clean stack, by up to 1.7 Å: in charge +2, O50. The energies and levels of such a charge include that rearrangement. With the passivant: In charge +3 the atoms ended in different forms in HSE06 and r²SCAN, so part of their difference is one of structure. With the passivant: In HSE06's charge +2 the stack has rebonded well beyond the defect, and an atom over 5 Å away has moved by over 1 Å. Its energy and levels include that rearrangement. ", "HSE06": 3.6, "HISS": 4.19, "TASK": 3.06, "r²SCAN": 2.77}, {"member": "at a depth of 0.9 Å (O66, which was bonded to two Hf and one Al)", "note": "In HSE06's charge +3 the passivant has left the vacancy's neighbours, and bonds only to O82. The vacancy has itself moved or spread, so that charge's energies and levels include a rearrangement, which the bare defect's may lack. In HSE06's charge +2 the passivant has left the vacancy's neighbours, and bonds only to O201. The vacancy has itself moved or spread, so that charge's energies and levels include a rearrangement, which the bare defect's may lack. Bare: In HSE06's charge +2 every held start rebonded, so that the defect left the site at which it was made, or spread into the glass. A level to a charge that stayed includes that rearrangement, which needn't be undone when the carrier returns. Bare: In r²SCAN charge +1 lies 0.29 eV lower, by its relaxation alone, once the defect has moved to a site nearby, which isn't counted here. With the passivant: In HSE06 these atoms have left their sites in the clean stack, by up to 1.6 Å: in charge +3 and +2, O44, Al158 and O245; in charge +1, Al158 and O245. The energies and levels of such a charge include that rearrangement. With the passivant: In HSE06's charge +3, +2 and +1 the stack has rebonded well beyond the defect, and an atom over 5 Å away has moved by over 1 Å. Its energy and levels include that rearrangement.", "HSE06": 3.18, "HISS": 3.73, "TASK": 2.64, "r²SCAN": 2.35}, {"member": "at a depth of 1.9 Å (O48, which was bonded to three Hf)", "note": "In HSE06's charge +3 the passivant has left the vacancy's neighbours, and bonds only to O50. The vacancy has itself moved or spread, so that charge's energies and levels include a rearrangement, which the bare defect's may lack. In HSE06's charge +2 the passivant has left the vacancy's neighbours, and bonds only to O210. The vacancy has itself moved or spread, so that charge's energies and levels include a rearrangement, which the bare defect's may lack. Bare: In HSE06's charge +2 every held start rebonded, so that the defect left the site at which it was made, or spread into the glass. A level to a charge that stayed includes that rearrangement, which needn't be undone when the carrier returns. With the passivant: In r²SCAN charge +3 lies 1.12 eV lower, by its relaxation alone, once the defect has moved to a site nearby, which isn't counted here. With the passivant: In r²SCAN charge +2 lies 0.97 eV lower, by its relaxation alone, once the defect has moved to a site nearby, which isn't counted here. With the passivant: In HSE06 these atoms have left their sites in the clean stack, by up to 1.9 Å: in charge +3 and +2, O210. The energies and levels of such a charge include that rearrangement.", "HSE06": 2.86, "HISS": 3.45, "TASK": 2.19, "r²SCAN": 2.0}, {"member": "at a depth of 5.5 Å (O90, which was bonded to three Hf)", "note": "In HSE06's charge +3 the passivant has left the vacancy's neighbours, and bonds only to O213. The vacancy has itself moved or spread, so that charge's energies and levels include a rearrangement, which the bare defect's may lack. In HSE06's charge +2 the passivant has left the vacancy's neighbours, and bonds only to O213. That charge's energies and levels are those of the open vacancy with the passivant beside it. Bare: In charge +1 the atoms ended in different forms in HSE06 and r²SCAN, so part of their difference is one of structure. With the passivant: In HSE06 these atoms have left their sites in the clean stack, by up to 2.1 Å: in charge +3, O213. The energies and levels of such a charge include that rearrangement. With the passivant: In charge +1 the atoms ended in different forms in HSE06 and r²SCAN, so part of their difference is one of structure. With the passivant: In HSE06's charge +1 the stack has rebonded well beyond the defect, and an atom over 5 Å away has moved by over 1 Å. Its energy and levels include that rearrangement. With the passivant: In HSE06 the far atoms' potential fits the model of charge +3 poorly, so its correction is less sure.", "HSE06": 3.28, "HISS": 3.81, "TASK": 2.63, "r²SCAN": 2.44}], "agreement": {"margin": 0.05, "HISS against HSE06": {"on_each_member's_sign": {"agree": 4, "disagree": 0}, "on_each_pair's_order": {"agree": 6, "disagree": 0}, "mean_difference": 0.565, "mean_absolute_difference_as_percent_of_the_mean_size": 17.5, "mean_absolute_difference_in_changes_between_members_as_percent_of_their_mean_size": 9.5}, "TASK against HSE06": {"on_each_member's_sign": {"agree": 4, "disagree": 0}, "on_each_pair's_order": {"agree": 5, "disagree": 0, "too_close_to_tell": 1}, "mean_difference": -0.6, "mean_absolute_difference_as_percent_of_the_mean_size": 18.6, "mean_absolute_difference_in_changes_between_members_as_percent_of_their_mean_size": 21.6}, "r²SCAN against HSE06": {"on_each_member's_sign": {"agree": 4, "disagree": 0}, "on_each_pair's_order": {"agree": 6, "disagree": 0}, "mean_difference": -0.84, "mean_absolute_difference_as_percent_of_the_mean_size": 26.0, "mean_absolute_difference_in_changes_between_members_as_percent_of_their_mean_size": 4.3}}}, {"quantity": "the level +2/+1 with the passivant, in eV over the valence edge of amorphous HfO₂", "methods_and_checks": ["Plane-wave PAW DFT, with waves that fade out about a cutoff of 510 eV and end at 561, the one k-point (¼, ¼, ¼) and 0.01 eV of Gaussian smearing. The meta-GGA r²SCAN and the screened hybrid HSE06 each relaxed all the atoms, at a fixed lattice. The learned potential PET-MAD proposed the forms. Each defect is in its lowest held charge, and a group such as OH is whole unless a note says otherwise. A layer's band edges are calculated apart, in the same functional on a k-mesh, and lined up by the potential at its inner atoms. They are the bulk material's, and lack a thin layer's confinement, though a monolayer's are those of the lone sheet. A crystal's have r²SCAN's shift from spin–orbit coupling, which nothing else has, and a glass's lie in the tails of its bands. Against 10 measured activation energies of H₂'s reaction with dangling bonds and of the H's loss, with zero-point terms, HSE06 was 0.35 eV off on average (16% of their size). That missed our marks, but beat predicting no change between like cases. The others' mean misses were: HISS 0.36 eV (17%), r²SCAN 0.39 eV (18%). At the Si and Ge of a channel, its barriers counted from H₂ in the gas were on average 0.33 eV too low (21%), and its energies to free an H atom 0.48 eV too high (18%). Some of the measured barriers count from H₂ dissolved in the oxide, which could move that first error by 0.1 eV (6%) either way. Those are all in Si, SiGe, SiC or SiO₂, and no other material's, passivant's or step's energy was checked. r²SCAN's anharmonic X–H stretches were on average 2.6% from 12 measured ones, some of them on free surfaces. That failed our check, as it did no better between like cases than predicting no change. Against 10 measured levels of dangling bonds at Si and SiC under SiO₂, HSE06 was 0.58 eV off on average (28% of the gap). That failed our check, as it did no better between like cases than predicting no change. On Si its +1/0 levels were on average 0.31 eV too low (28%), and its 0/−1 levels 0.13 eV too high (12%). On SiC those of a C adatom over a second-layer C, which may not be the measured centre, were 2.01 eV too high (62%). Against 46 measured levels of main-group defects in bulk crystals, placed in the middle of such stacks' channels, HSE06 gave a value for 43, and was 0.13 eV off on average (7% of the gap). That missed our marks, but beat predicting no change between like cases. Against 24 measured levels of transition metals placed likewise, HSE06 was 0.18 eV off on average (13% of the gap). That passed our check. Against 9 measured levels in insulators, which are less surely assigned, HSE06 gave a value for 7, and was 0.54 eV off on average (8% of the insulator's calculated gap), mostly too low. That missed our marks, but beat predicting no change between like cases. Against 36 measured valence offsets at insulators, HSE06 was 0.73 eV off on average (36% of their size), mostly too low. That missed our marks, but beat predicting no change between like cases. HSE06's isotropic hyperfine couplings were a median of 22% from 9 measured ones. That missed our marks, but beat predicting no change between like cases. For amorphous HfO₂ on amorphous Al₂O₃, the HSE06 barrier for electrons from amorphous HfO₂ into amorphous Al₂O₃, as a mean over its interfaces, is 0.35 eV (126%) under the difference of their measured barriers on Si, and has the opposite sign, so which side's band edge is the higher is probably wrong here."], "members": [{"member": "at a depth of -0.1 Å (O221, which was bonded to two Hf and one Al)", "note": "In HSE06 these two charges are never the lowest together. In HSE06's charge +4 the passivant has left the vacancy's neighbours, and bonds only to O82. The vacancy has itself moved or spread, so that charge's energies and levels include a rearrangement, which the bare defect's may lack. In HSE06's charge +3 the passivant has left the vacancy's neighbours, and bonds only to O243. The vacancy has itself moved or spread, so that charge's energies and levels include a rearrangement, which the bare defect's may lack. In HSE06's charge +2 the passivant has left the vacancy's neighbours, and bonds only to O82. The vacancy has itself moved or spread, so that charge's energies and levels include a rearrangement, which the bare defect's may lack. Bare: In HSE06's charge +2 every held start rebonded, so that the defect left the site at which it was made, or spread into the glass. A level to a charge that stayed includes that rearrangement, which needn't be undone when the carrier returns. Bare: In r²SCAN charge +1 lies 1.34 eV lower, by its relaxation alone, once the defect has moved to a site nearby, which isn't counted here. With the passivant: In HSE06's charge +4 and +3 every held start rebonded, so that the defect left the site at which it was made, or spread into the glass. A level to a charge that stayed includes that rearrangement, which needn't be undone when the carrier returns. With the passivant: In r²SCAN charge +2 lies 0.17 eV lower, by its relaxation alone, once the defect has moved to a site nearby, which isn't counted here. With the passivant: In HSE06 these atoms have left their sites in the clean stack, by up to 1.7 Å: in charge +2, O50. The energies and levels of such a charge include that rearrangement. With the passivant: In charge +3 the atoms ended in different forms in HSE06 and r²SCAN, so part of their difference is one of structure. With the passivant: In HSE06's charge +2 the stack has rebonded well beyond the defect, and an atom over 5 Å away has moved by over 1 Å. Its energy and levels include that rearrangement. ", "HSE06": 1.98, "HISS": 2.43, "TASK": 1.19}, {"member": "at a depth of 0.9 Å (O66, which was bonded to two Hf and one Al)", "note": "In HSE06 these two charges are never the lowest together. In HSE06's charge +3 the passivant has left the vacancy's neighbours, and bonds only to O82. The vacancy has itself moved or spread, so that charge's energies and levels include a rearrangement, which the bare defect's may lack. In HSE06's charge +2 the passivant has left the vacancy's neighbours, and bonds only to O201. The vacancy has itself moved or spread, so that charge's energies and levels include a rearrangement, which the bare defect's may lack. Bare: In HSE06's charge +2 every held start rebonded, so that the defect left the site at which it was made, or spread into the glass. A level to a charge that stayed includes that rearrangement, which needn't be undone when the carrier returns. Bare: In r²SCAN charge +1 lies 0.29 eV lower, by its relaxation alone, once the defect has moved to a site nearby, which isn't counted here. With the passivant: In HSE06 these atoms have left their sites in the clean stack, by up to 1.6 Å: in charge +3 and +2, O44, Al158 and O245; in charge +1, Al158 and O245. The energies and levels of such a charge include that rearrangement. With the passivant: In HSE06's charge +3, +2 and +1 the stack has rebonded well beyond the defect, and an atom over 5 Å away has moved by over 1 Å. Its energy and levels include that rearrangement.", "HSE06": 1.4, "HISS": 1.86, "TASK": 0.4, "r²SCAN": 0.52}, {"member": "at a depth of 1.9 Å (O48, which was bonded to three Hf)", "note": "In HSE06 these two charges are never the lowest together. In HSE06's charge +3 the passivant has left the vacancy's neighbours, and bonds only to O50. The vacancy has itself moved or spread, so that charge's energies and levels include a rearrangement, which the bare defect's may lack. In HSE06's charge +2 the passivant has left the vacancy's neighbours, and bonds only to O210. The vacancy has itself moved or spread, so that charge's energies and levels include a rearrangement, which the bare defect's may lack. Bare: In HSE06's charge +2 every held start rebonded, so that the defect left the site at which it was made, or spread into the glass. A level to a charge that stayed includes that rearrangement, which needn't be undone when the carrier returns. With the passivant: In r²SCAN charge +3 lies 1.12 eV lower, by its relaxation alone, once the defect has moved to a site nearby, which isn't counted here. With the passivant: In r²SCAN charge +2 lies 0.97 eV lower, by its relaxation alone, once the defect has moved to a site nearby, which isn't counted here. With the passivant: In HSE06 these atoms have left their sites in the clean stack, by up to 1.9 Å: in charge +3 and +2, O210. The energies and levels of such a charge include that rearrangement.", "HSE06": 0.85, "HISS": 1.34, "TASK": -0.05, "r²SCAN": 0.04}, {"member": "at a depth of 5.5 Å (O90, which was bonded to three Hf)", "note": "In HSE06 these two charges are never the lowest together. In HSE06's charge +3 the passivant has left the vacancy's neighbours, and bonds only to O213. The vacancy has itself moved or spread, so that charge's energies and levels include a rearrangement, which the bare defect's may lack. In HSE06's charge +2 the passivant has left the vacancy's neighbours, and bonds only to O213. That charge's energies and levels are those of the open vacancy with the passivant beside it. Bare: In charge +1 the atoms ended in different forms in HSE06 and r²SCAN, so part of their difference is one of structure. With the passivant: In HSE06 these atoms have left their sites in the clean stack, by up to 2.1 Å: in charge +3, O213. The energies and levels of such a charge include that rearrangement. With the passivant: In charge +1 the atoms ended in different forms in HSE06 and r²SCAN, so part of their difference is one of structure. With the passivant: In HSE06's charge +1 the stack has rebonded well beyond the defect, and an atom over 5 Å away has moved by over 1 Å. Its energy and levels include that rearrangement. With the passivant: In HSE06 the far atoms' potential fits the model of charge +3 poorly, so its correction is less sure.", "HSE06": 2.14, "HISS": 2.65, "TASK": 1.11}]}, {"quantity": "the level +1/0 with the passivant, in eV over the valence edge of amorphous HfO₂", "methods_and_checks": ["Plane-wave PAW DFT, with waves that fade out about a cutoff of 510 eV and end at 561, the one k-point (¼, ¼, ¼) and 0.01 eV of Gaussian smearing. The meta-GGA r²SCAN and the screened hybrid HSE06 each relaxed all the atoms, at a fixed lattice. The learned potential PET-MAD proposed the forms. Each defect is in its lowest held charge, and a group such as OH is whole unless a note says otherwise. A layer's band edges are calculated apart, in the same functional on a k-mesh, and lined up by the potential at its inner atoms. They are the bulk material's, and lack a thin layer's confinement, though a monolayer's are those of the lone sheet. A crystal's have r²SCAN's shift from spin–orbit coupling, which nothing else has, and a glass's lie in the tails of its bands. Against 10 measured activation energies of H₂'s reaction with dangling bonds and of the H's loss, with zero-point terms, HSE06 was 0.35 eV off on average (16% of their size). That missed our marks, but beat predicting no change between like cases. The others' mean misses were: HISS 0.36 eV (17%), r²SCAN 0.39 eV (18%). At the Si and Ge of a channel, its barriers counted from H₂ in the gas were on average 0.33 eV too low (21%), and its energies to free an H atom 0.48 eV too high (18%). Some of the measured barriers count from H₂ dissolved in the oxide, which could move that first error by 0.1 eV (6%) either way. Those are all in Si, SiGe, SiC or SiO₂, and no other material's, passivant's or step's energy was checked. r²SCAN's anharmonic X–H stretches were on average 2.6% from 12 measured ones, some of them on free surfaces. That failed our check, as it did no better between like cases than predicting no change. Against 10 measured levels of dangling bonds at Si and SiC under SiO₂, HSE06 was 0.58 eV off on average (28% of the gap). That failed our check, as it did no better between like cases than predicting no change. On Si its +1/0 levels were on average 0.31 eV too low (28%), and its 0/−1 levels 0.13 eV too high (12%). On SiC those of a C adatom over a second-layer C, which may not be the measured centre, were 2.01 eV too high (62%). Against 46 measured levels of main-group defects in bulk crystals, placed in the middle of such stacks' channels, HSE06 gave a value for 43, and was 0.13 eV off on average (7% of the gap). That missed our marks, but beat predicting no change between like cases. Against 24 measured levels of transition metals placed likewise, HSE06 was 0.18 eV off on average (13% of the gap). That passed our check. Against 9 measured levels in insulators, which are less surely assigned, HSE06 gave a value for 7, and was 0.54 eV off on average (8% of the insulator's calculated gap), mostly too low. That missed our marks, but beat predicting no change between like cases. Against 36 measured valence offsets at insulators, HSE06 was 0.73 eV off on average (36% of their size), mostly too low. That missed our marks, but beat predicting no change between like cases. HSE06's isotropic hyperfine couplings were a median of 22% from 9 measured ones. That missed our marks, but beat predicting no change between like cases. For amorphous HfO₂ on amorphous Al₂O₃, the HSE06 barrier for electrons from amorphous HfO₂ into amorphous Al₂O₃, as a mean over its interfaces, is 0.35 eV (126%) under the difference of their measured barriers on Si, and has the opposite sign, so which side's band edge is the higher is probably wrong here."], "members": [{"member": "at a depth of -0.1 Å (O221, which was bonded to two Hf and one Al)", "note": "In HSE06 these two charges are never the lowest together. In HSE06's charge +4 the passivant has left the vacancy's neighbours, and bonds only to O82. The vacancy has itself moved or spread, so that charge's energies and levels include a rearrangement, which the bare defect's may lack. In HSE06's charge +3 the passivant has left the vacancy's neighbours, and bonds only to O243. The vacancy has itself moved or spread, so that charge's energies and levels include a rearrangement, which the bare defect's may lack. In HSE06's charge +2 the passivant has left the vacancy's neighbours, and bonds only to O82. The vacancy has itself moved or spread, so that charge's energies and levels include a rearrangement, which the bare defect's may lack. Bare: In HSE06's charge +2 every held start rebonded, so that the defect left the site at which it was made, or spread into the glass. A level to a charge that stayed includes that rearrangement, which needn't be undone when the carrier returns. Bare: In r²SCAN charge +1 lies 1.34 eV lower, by its relaxation alone, once the defect has moved to a site nearby, which isn't counted here. With the passivant: In HSE06's charge +4 and +3 every held start rebonded, so that the defect left the site at which it was made, or spread into the glass. A level to a charge that stayed includes that rearrangement, which needn't be undone when the carrier returns. With the passivant: In r²SCAN charge +2 lies 0.17 eV lower, by its relaxation alone, once the defect has moved to a site nearby, which isn't counted here. With the passivant: In HSE06 these atoms have left their sites in the clean stack, by up to 1.7 Å: in charge +2, O50. The energies and levels of such a charge include that rearrangement. With the passivant: In charge +3 the atoms ended in different forms in HSE06 and r²SCAN, so part of their difference is one of structure. With the passivant: In HSE06's charge +2 the stack has rebonded well beyond the defect, and an atom over 5 Å away has moved by over 1 Å. Its energy and levels include that rearrangement. ", "HSE06": 4.73, "HISS": 5.42, "TASK": 4.23, "r²SCAN": 3.88}, {"member": "at a depth of 0.9 Å (O66, which was bonded to two Hf and one Al)", "note": "In HSE06 these two charges are never the lowest together. In HSE06's charge +3 the passivant has left the vacancy's neighbours, and bonds only to O82. The vacancy has itself moved or spread, so that charge's energies and levels include a rearrangement, which the bare defect's may lack. In HSE06's charge +2 the passivant has left the vacancy's neighbours, and bonds only to O201. The vacancy has itself moved or spread, so that charge's energies and levels include a rearrangement, which the bare defect's may lack. Bare: In HSE06's charge +2 every held start rebonded, so that the defect left the site at which it was made, or spread into the glass. A level to a charge that stayed includes that rearrangement, which needn't be undone when the carrier returns. Bare: In r²SCAN charge +1 lies 0.29 eV lower, by its relaxation alone, once the defect has moved to a site nearby, which isn't counted here. With the passivant: In HSE06 these atoms have left their sites in the clean stack, by up to 1.6 Å: in charge +3 and +2, O44, Al158 and O245; in charge +1, Al158 and O245. The energies and levels of such a charge include that rearrangement. With the passivant: In HSE06's charge +3, +2 and +1 the stack has rebonded well beyond the defect, and an atom over 5 Å away has moved by over 1 Å. Its energy and levels include that rearrangement.", "HSE06": 4.87, "HISS": 5.61, "TASK": 4.48, "r²SCAN": 4.05}, {"member": "at a depth of 1.9 Å (O48, which was bonded to three Hf)", "note": "In HSE06 these two charges are never the lowest together. In HSE06's charge +3 the passivant has left the vacancy's neighbours, and bonds only to O50. The vacancy has itself moved or spread, so that charge's energies and levels include a rearrangement, which the bare defect's may lack. In HSE06's charge +2 the passivant has left the vacancy's neighbours, and bonds only to O210. The vacancy has itself moved or spread, so that charge's energies and levels include a rearrangement, which the bare defect's may lack. Bare: In HSE06's charge +2 every held start rebonded, so that the defect left the site at which it was made, or spread into the glass. A level to a charge that stayed includes that rearrangement, which needn't be undone when the carrier returns. With the passivant: In r²SCAN charge +3 lies 1.12 eV lower, by its relaxation alone, once the defect has moved to a site nearby, which isn't counted here. With the passivant: In r²SCAN charge +2 lies 0.97 eV lower, by its relaxation alone, once the defect has moved to a site nearby, which isn't counted here. With the passivant: In HSE06 these atoms have left their sites in the clean stack, by up to 1.9 Å: in charge +3 and +2, O210. The energies and levels of such a charge include that rearrangement.", "HSE06": 4.41, "HISS": 5.02, "r²SCAN": 3.52}], "agreement": {"margin": 0.05, "HISS against HSE06": {"on_each_member's_sign": {"agree": 3, "disagree": 0}, "on_each_pair's_order": {"agree": 3, "disagree": 0}, "mean_difference": 0.68, "mean_absolute_difference_as_percent_of_the_mean_size": 14.6, "mean_absolute_difference_in_changes_between_members_as_percent_of_their_mean_size": 28.3}, "r²SCAN against HSE06": {"on_each_member's_sign": {"agree": 3, "disagree": 0}, "on_each_pair's_order": {"agree": 3, "disagree": 0}, "mean_difference": -0.853, "mean_absolute_difference_as_percent_of_the_mean_size": 18.3, "mean_absolute_difference_in_changes_between_members_as_percent_of_their_mean_size": 15.2}, "TASK against HSE06": {"on_each_member's_sign": {"agree": 2, "disagree": 0}, "on_each_pair's_order": {"agree": 1, "disagree": 0}, "mean_difference": -0.445, "mean_absolute_difference_as_percent_of_the_mean_size": 9.3, "mean_absolute_difference_in_changes_between_members_as_percent_of_their_mean_size": 78.6}}}, {"quantity": "the level +1/−1 with the passivant, in eV over the valence edge of amorphous HfO₂", "methods_and_checks": ["Plane-wave PAW DFT, with waves that fade out about a cutoff of 510 eV and end at 561, the one k-point (¼, ¼, ¼) and 0.01 eV of Gaussian smearing. The meta-GGA r²SCAN and the screened hybrid HSE06 each relaxed all the atoms, at a fixed lattice. The learned potential PET-MAD proposed the forms. Each defect is in its lowest held charge, and a group such as OH is whole unless a note says otherwise. A layer's band edges are calculated apart, in the same functional on a k-mesh, and lined up by the potential at its inner atoms. They are the bulk material's, and lack a thin layer's confinement, though a monolayer's are those of the lone sheet. A crystal's have r²SCAN's shift from spin–orbit coupling, which nothing else has, and a glass's lie in the tails of its bands. Against 10 measured activation energies of H₂'s reaction with dangling bonds and of the H's loss, with zero-point terms, HSE06 was 0.35 eV off on average (16% of their size). That missed our marks, but beat predicting no change between like cases. The others' mean misses were: HISS 0.36 eV (17%), r²SCAN 0.39 eV (18%). At the Si and Ge of a channel, its barriers counted from H₂ in the gas were on average 0.33 eV too low (21%), and its energies to free an H atom 0.48 eV too high (18%). Some of the measured barriers count from H₂ dissolved in the oxide, which could move that first error by 0.1 eV (6%) either way. Those are all in Si, SiGe, SiC or SiO₂, and no other material's, passivant's or step's energy was checked. r²SCAN's anharmonic X–H stretches were on average 2.6% from 12 measured ones, some of them on free surfaces. That failed our check, as it did no better between like cases than predicting no change. Against 10 measured levels of dangling bonds at Si and SiC under SiO₂, HSE06 was 0.58 eV off on average (28% of the gap). That failed our check, as it did no better between like cases than predicting no change. On Si its +1/0 levels were on average 0.31 eV too low (28%), and its 0/−1 levels 0.13 eV too high (12%). On SiC those of a C adatom over a second-layer C, which may not be the measured centre, were 2.01 eV too high (62%). Against 46 measured levels of main-group defects in bulk crystals, placed in the middle of such stacks' channels, HSE06 gave a value for 43, and was 0.13 eV off on average (7% of the gap). That missed our marks, but beat predicting no change between like cases. Against 24 measured levels of transition metals placed likewise, HSE06 was 0.18 eV off on average (13% of the gap). That passed our check. Against 9 measured levels in insulators, which are less surely assigned, HSE06 gave a value for 7, and was 0.54 eV off on average (8% of the insulator's calculated gap), mostly too low. That missed our marks, but beat predicting no change between like cases. Against 36 measured valence offsets at insulators, HSE06 was 0.73 eV off on average (36% of their size), mostly too low. That missed our marks, but beat predicting no change between like cases. HSE06's isotropic hyperfine couplings were a median of 22% from 9 measured ones. That missed our marks, but beat predicting no change between like cases. For amorphous HfO₂ on amorphous Al₂O₃, the HSE06 barrier for electrons from amorphous HfO₂ into amorphous Al₂O₃, as a mean over its interfaces, is 0.35 eV (126%) under the difference of their measured barriers on Si, and has the opposite sign, so which side's band edge is the higher is probably wrong here."], "members": [{"member": "at a depth of -0.1 Å (O221, which was bonded to two Hf and one Al)", "note": "In HSE06's charge +4 the passivant has left the vacancy's neighbours, and bonds only to O82. The vacancy has itself moved or spread, so that charge's energies and levels include a rearrangement, which the bare defect's may lack. In HSE06's charge +3 the passivant has left the vacancy's neighbours, and bonds only to O243. The vacancy has itself moved or spread, so that charge's energies and levels include a rearrangement, which the bare defect's may lack. In HSE06's charge +2 the passivant has left the vacancy's neighbours, and bonds only to O82. The vacancy has itself moved or spread, so that charge's energies and levels include a rearrangement, which the bare defect's may lack. Bare: In HSE06's charge +2 every held start rebonded, so that the defect left the site at which it was made, or spread into the glass. A level to a charge that stayed includes that rearrangement, which needn't be undone when the carrier returns. Bare: In r²SCAN charge +1 lies 1.34 eV lower, by its relaxation alone, once the defect has moved to a site nearby, which isn't counted here. With the passivant: In HSE06's charge +4 and +3 every held start rebonded, so that the defect left the site at which it was made, or spread into the glass. A level to a charge that stayed includes that rearrangement, which needn't be undone when the carrier returns. With the passivant: In r²SCAN charge +2 lies 0.17 eV lower, by its relaxation alone, once the defect has moved to a site nearby, which isn't counted here. With the passivant: In HSE06 these atoms have left their sites in the clean stack, by up to 1.7 Å: in charge +2, O50. The energies and levels of such a charge include that rearrangement. With the passivant: In charge +3 the atoms ended in different forms in HSE06 and r²SCAN, so part of their difference is one of structure. With the passivant: In HSE06's charge +2 the stack has rebonded well beyond the defect, and an atom over 5 Å away has moved by over 1 Å. Its energy and levels include that rearrangement. ", "HSE06": 4.64, "HISS": 5.33, "TASK": 4.34, "r²SCAN": 3.86}, {"member": "at a depth of 0.9 Å (O66, which was bonded to two Hf and one Al)", "note": "In HSE06's charge +3 the passivant has left the vacancy's neighbours, and bonds only to O82. The vacancy has itself moved or spread, so that charge's energies and levels include a rearrangement, which the bare defect's may lack. In HSE06's charge +2 the passivant has left the vacancy's neighbours, and bonds only to O201. The vacancy has itself moved or spread, so that charge's energies and levels include a rearrangement, which the bare defect's may lack. Bare: In HSE06's charge +2 every held start rebonded, so that the defect left the site at which it was made, or spread into the glass. A level to a charge that stayed includes that rearrangement, which needn't be undone when the carrier returns. Bare: In r²SCAN charge +1 lies 0.29 eV lower, by its relaxation alone, once the defect has moved to a site nearby, which isn't counted here. With the passivant: In HSE06 these atoms have left their sites in the clean stack, by up to 1.6 Å: in charge +3 and +2, O44, Al158 and O245; in charge +1, Al158 and O245. The energies and levels of such a charge include that rearrangement. With the passivant: In HSE06's charge +3, +2 and +1 the stack has rebonded well beyond the defect, and an atom over 5 Å away has moved by over 1 Å. Its energy and levels include that rearrangement.", "HSE06": 4.49, "HISS": 5.22, "TASK": 4.1, "r²SCAN": 3.74}, {"member": "at a depth of 1.9 Å (O48, which was bonded to three Hf)", "note": "In HSE06's charge +3 the passivant has left the vacancy's neighbours, and bonds only to O50. The vacancy has itself moved or spread, so that charge's energies and levels include a rearrangement, which the bare defect's may lack. In HSE06's charge +2 the passivant has left the vacancy's neighbours, and bonds only to O210. The vacancy has itself moved or spread, so that charge's energies and levels include a rearrangement, which the bare defect's may lack. Bare: In HSE06's charge +2 every held start rebonded, so that the defect left the site at which it was made, or spread into the glass. A level to a charge that stayed includes that rearrangement, which needn't be undone when the carrier returns. With the passivant: In r²SCAN charge +3 lies 1.12 eV lower, by its relaxation alone, once the defect has moved to a site nearby, which isn't counted here. With the passivant: In r²SCAN charge +2 lies 0.97 eV lower, by its relaxation alone, once the defect has moved to a site nearby, which isn't counted here. With the passivant: In HSE06 these atoms have left their sites in the clean stack, by up to 1.9 Å: in charge +3 and +2, O210. The energies and levels of such a charge include that rearrangement.", "HSE06": 4.3, "HISS": 4.95, "TASK": 3.9, "r²SCAN": 3.48}], "agreement": {"margin": 0.05, "HISS against HSE06": {"on_each_member's_sign": {"agree": 3, "disagree": 0}, "on_each_pair's_order": {"agree": 3, "disagree": 0}, "mean_difference": 0.69, "mean_absolute_difference_as_percent_of_the_mean_size": 15.4, "mean_absolute_difference_in_changes_between_members_as_percent_of_their_mean_size": 23.5}, "TASK against HSE06": {"on_each_member's_sign": {"agree": 3, "disagree": 0}, "on_each_pair's_order": {"agree": 3, "disagree": 0}, "mean_difference": -0.363, "mean_absolute_difference_as_percent_of_the_mean_size": 8.1, "mean_absolute_difference_in_changes_between_members_as_percent_of_their_mean_size": 29.4}, "r²SCAN against HSE06": {"on_each_member's_sign": {"agree": 3, "disagree": 0}, "on_each_pair's_order": {"agree": 3, "disagree": 0}, "mean_difference": -0.783, "mean_absolute_difference_as_percent_of_the_mean_size": 17.5, "mean_absolute_difference_in_changes_between_members_as_percent_of_their_mean_size": 20.6}}}, {"quantity": "the level 0/−1 with the passivant, in eV over the valence edge of amorphous HfO₂", "methods_and_checks": ["Plane-wave PAW DFT, with waves that fade out about a cutoff of 510 eV and end at 561, the one k-point (¼, ¼, ¼) and 0.01 eV of Gaussian smearing. The meta-GGA r²SCAN and the screened hybrid HSE06 each relaxed all the atoms, at a fixed lattice. The learned potential PET-MAD proposed the forms. Each defect is in its lowest held charge, and a group such as OH is whole unless a note says otherwise. A layer's band edges are calculated apart, in the same functional on a k-mesh, and lined up by the potential at its inner atoms. They are the bulk material's, and lack a thin layer's confinement, though a monolayer's are those of the lone sheet. A crystal's have r²SCAN's shift from spin–orbit coupling, which nothing else has, and a glass's lie in the tails of its bands. Against 10 measured activation energies of H₂'s reaction with dangling bonds and of the H's loss, with zero-point terms, HSE06 was 0.35 eV off on average (16% of their size). That missed our marks, but beat predicting no change between like cases. The others' mean misses were: HISS 0.36 eV (17%), r²SCAN 0.39 eV (18%). At the Si and Ge of a channel, its barriers counted from H₂ in the gas were on average 0.33 eV too low (21%), and its energies to free an H atom 0.48 eV too high (18%). Some of the measured barriers count from H₂ dissolved in the oxide, which could move that first error by 0.1 eV (6%) either way. Those are all in Si, SiGe, SiC or SiO₂, and no other material's, passivant's or step's energy was checked. r²SCAN's anharmonic X–H stretches were on average 2.6% from 12 measured ones, some of them on free surfaces. That failed our check, as it did no better between like cases than predicting no change. Against 10 measured levels of dangling bonds at Si and SiC under SiO₂, HSE06 was 0.58 eV off on average (28% of the gap). That failed our check, as it did no better between like cases than predicting no change. On Si its +1/0 levels were on average 0.31 eV too low (28%), and its 0/−1 levels 0.13 eV too high (12%). On SiC those of a C adatom over a second-layer C, which may not be the measured centre, were 2.01 eV too high (62%). Against 46 measured levels of main-group defects in bulk crystals, placed in the middle of such stacks' channels, HSE06 gave a value for 43, and was 0.13 eV off on average (7% of the gap). That missed our marks, but beat predicting no change between like cases. Against 24 measured levels of transition metals placed likewise, HSE06 was 0.18 eV off on average (13% of the gap). That passed our check. Against 9 measured levels in insulators, which are less surely assigned, HSE06 gave a value for 7, and was 0.54 eV off on average (8% of the insulator's calculated gap), mostly too low. That missed our marks, but beat predicting no change between like cases. Against 36 measured valence offsets at insulators, HSE06 was 0.73 eV off on average (36% of their size), mostly too low. That missed our marks, but beat predicting no change between like cases. HSE06's isotropic hyperfine couplings were a median of 22% from 9 measured ones. That missed our marks, but beat predicting no change between like cases. For amorphous HfO₂ on amorphous Al₂O₃, the HSE06 barrier for electrons from amorphous HfO₂ into amorphous Al₂O₃, as a mean over its interfaces, is 0.35 eV (126%) under the difference of their measured barriers on Si, and has the opposite sign, so which side's band edge is the higher is probably wrong here."], "members": [{"member": "at a depth of -0.1 Å (O221, which was bonded to two Hf and one Al)", "note": "In HSE06 these two charges are never the lowest together. In HSE06's charge +4 the passivant has left the vacancy's neighbours, and bonds only to O82. The vacancy has itself moved or spread, so that charge's energies and levels include a rearrangement, which the bare defect's may lack. In HSE06's charge +3 the passivant has left the vacancy's neighbours, and bonds only to O243. The vacancy has itself moved or spread, so that charge's energies and levels include a rearrangement, which the bare defect's may lack. In HSE06's charge +2 the passivant has left the vacancy's neighbours, and bonds only to O82. The vacancy has itself moved or spread, so that charge's energies and levels include a rearrangement, which the bare defect's may lack. Bare: In HSE06's charge +2 every held start rebonded, so that the defect left the site at which it was made, or spread into the glass. A level to a charge that stayed includes that rearrangement, which needn't be undone when the carrier returns. Bare: In r²SCAN charge +1 lies 1.34 eV lower, by its relaxation alone, once the defect has moved to a site nearby, which isn't counted here. With the passivant: In HSE06's charge +4 and +3 every held start rebonded, so that the defect left the site at which it was made, or spread into the glass. A level to a charge that stayed includes that rearrangement, which needn't be undone when the carrier returns. With the passivant: In r²SCAN charge +2 lies 0.17 eV lower, by its relaxation alone, once the defect has moved to a site nearby, which isn't counted here. With the passivant: In HSE06 these atoms have left their sites in the clean stack, by up to 1.7 Å: in charge +2, O50. The energies and levels of such a charge include that rearrangement. With the passivant: In charge +3 the atoms ended in different forms in HSE06 and r²SCAN, so part of their difference is one of structure. With the passivant: In HSE06's charge +2 the stack has rebonded well beyond the defect, and an atom over 5 Å away has moved by over 1 Å. Its energy and levels include that rearrangement. ", "HSE06": 4.55, "HISS": 5.24, "TASK": 4.45, "r²SCAN": 3.84}, {"member": "at a depth of 0.9 Å (O66, which was bonded to two Hf and one Al)", "note": "In HSE06 these two charges are never the lowest together. In HSE06's charge +3 the passivant has left the vacancy's neighbours, and bonds only to O82. The vacancy has itself moved or spread, so that charge's energies and levels include a rearrangement, which the bare defect's may lack. In HSE06's charge +2 the passivant has left the vacancy's neighbours, and bonds only to O201. The vacancy has itself moved or spread, so that charge's energies and levels include a rearrangement, which the bare defect's may lack. Bare: In HSE06's charge +2 every held start rebonded, so that the defect left the site at which it was made, or spread into the glass. A level to a charge that stayed includes that rearrangement, which needn't be undone when the carrier returns. Bare: In r²SCAN charge +1 lies 0.29 eV lower, by its relaxation alone, once the defect has moved to a site nearby, which isn't counted here. With the passivant: In HSE06 these atoms have left their sites in the clean stack, by up to 1.6 Å: in charge +3 and +2, O44, Al158 and O245; in charge +1, Al158 and O245. The energies and levels of such a charge include that rearrangement. With the passivant: In HSE06's charge +3, +2 and +1 the stack has rebonded well beyond the defect, and an atom over 5 Å away has moved by over 1 Å. Its energy and levels include that rearrangement.", "HSE06": 4.11, "HISS": 4.83, "TASK": 3.72, "r²SCAN": 3.43}, {"member": "at a depth of 1.9 Å (O48, which was bonded to three Hf)", "note": "In HSE06 these two charges are never the lowest together. In HSE06's charge +3 the passivant has left the vacancy's neighbours, and bonds only to O50. The vacancy has itself moved or spread, so that charge's energies and levels include a rearrangement, which the bare defect's may lack. In HSE06's charge +2 the passivant has left the vacancy's neighbours, and bonds only to O210. The vacancy has itself moved or spread, so that charge's energies and levels include a rearrangement, which the bare defect's may lack. Bare: In HSE06's charge +2 every held start rebonded, so that the defect left the site at which it was made, or spread into the glass. A level to a charge that stayed includes that rearrangement, which needn't be undone when the carrier returns. With the passivant: In r²SCAN charge +3 lies 1.12 eV lower, by its relaxation alone, once the defect has moved to a site nearby, which isn't counted here. With the passivant: In r²SCAN charge +2 lies 0.97 eV lower, by its relaxation alone, once the defect has moved to a site nearby, which isn't counted here. With the passivant: In HSE06 these atoms have left their sites in the clean stack, by up to 1.9 Å: in charge +3 and +2, O210. The energies and levels of such a charge include that rearrangement.", "HSE06": 4.19, "HISS": 4.88, "r²SCAN": 3.45}], "agreement": {"margin": 0.05, "HISS against HSE06": {"on_each_member's_sign": {"agree": 3, "disagree": 0}, "on_each_pair's_order": {"agree": 2, "disagree": 0, "too_close_to_tell": 1}, "mean_difference": 0.7, "mean_absolute_difference_as_percent_of_the_mean_size": 16.3, "mean_absolute_difference_in_changes_between_members_as_percent_of_their_mean_size": 6.8}, "r²SCAN against HSE06": {"on_each_member's_sign": {"agree": 3, "disagree": 0}, "on_each_pair's_order": {"agree": 2, "disagree": 0, "too_close_to_tell": 1}, "mean_difference": -0.71, "mean_absolute_difference_as_percent_of_the_mean_size": 16.6, "mean_absolute_difference_in_changes_between_members_as_percent_of_their_mean_size": 13.6}, "TASK against HSE06": {"on_each_member's_sign": {"agree": 2, "disagree": 0}, "on_each_pair's_order": {"agree": 1, "disagree": 0}, "mean_difference": -0.245, "mean_absolute_difference_as_percent_of_the_mean_size": 5.7, "mean_absolute_difference_in_changes_between_members_as_percent_of_their_mean_size": 65.9}}}]}